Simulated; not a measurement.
{"property": "core-level binding energies and their shifts (XPS)", "surface": "Si(111), with one H on each top Si atom", "species": "The face's own top atoms, with nothing added.", "structure_from": "r²SCAN+rVV10 in our DFT code relaxed it.", "series": ["Core levels of the H-ended close-packed faces of group IV, changing the crystal", "Core levels of H-ended Si, changing the face", "Core levels of Si(111), changing how the surface is ended"], "slab": "The slab was cut from the bulk crystal, with 3 bilayers and an H-capped back. The lowest bilayer and its H are held. Here its cell has 54 Si and 18 H in all, on 1.15 nm².", "definition": "A binding energy is the energy that takes one electron out of that atom's core shell, with the other electrons relaxed and the nuclei held, as in the main line of an X-ray photoelectron spectrum (XPS). It counts from the clean face's vacuum level, with the substrate's own lines held where they are on the clean face, as spectra are aligned in practice. A measured spectrum counts from the sample's Fermi level, and so lies several eV lower, so it's the distances between the lines here, the substrate's included, that compare with one. A shift is this line less the other, so that a positive one is a higher binding energy. Its initial-state part is the change in the depth of the shell's Kohn–Sham level without a hole, and its final-state part is the rest, which is negative where the hole is better screened. Satellites, multiplets and vibrations are left out.", "method": "Plane-wave PAW DFT in VASP 6.6.1, in r²SCAN, HSE06 and PBEsol, all on that one structure, with a cutoff of 450 eV, real-space projectors, Gaussian smearing of 0.05 eV, a shifted 2×2 mesh, and the Coulomb kernel cut off across the vacuum. The PAW files are Si_GW and H. Each energy is the difference of two self-consistent total energies, with and without the hole (ΔSCF). The hole is spherical and has no spin, and the rest of the core is frozen. The runs have no spin. The electron leaves the slab. Our own classical correction turns the thin slab, with a hole in every cell, into a thick solid with one hole. It treats the hole as a charge in a layered dielectric (after Komsa and Pasquarello, Phys. Rev. Lett. 110, 095505, 2013), whose permittivity is the slab's own answer to a field in r²SCAN. With a hole the bands' fillings are held, with few or no empty bands, so VASP's warnings of too few bands and of their order are expected. The energy is minimised until a step gains under 3 meV, or for at most 16 steps (twice, if those still gain over 30), in PBEsol from the ground state's orbitals, and then in each other functional from the last one's. That aims at the state which grows out of the ground state, though where the hole pulls an empty level down, electrons can drift into it. HSE06 took one point of that mesh, plus r²SCAN's change from there to the whole mesh. Charges are Bader's, from critic2, and count the hole's own. They're only a rough guide to a shift, since a hole makes its atom's basin swell, and the border between two atoms of one element moves easily. A bond here is a distance within about 0.4 Å of the sum of two covalent radii.", "scale": "The calculation gives only differences, so each functional is made to match one measured line of each element, which no shift depends on: Si 2p3/2 at 107.1 eV in SiH4 gas (our estimate from the 107.3 eV that Ozaki et al., 2016 give for Si 2p, which we take for the doublet's centre).", "known_errors": "Our lab check was on bare and ended faces of Si, Ge, diamond and SiC, small organic molecules on Si and Ge, and bare III–V faces. r²SCAN missed 31 measured shifts between two lines of one element in one sample by 0.12 eV on average, or 25% of their mean size (HSE06 by 0.12 eV and PBEsol by 0.14 eV), and by 0.6 at most, and had the right sign in 24 of the 25 of 0.2 eV or more. It missed 6 distances between lines of unlike elements by 0.17 eV on average, or 0.06% (HSE06 by 0.16 eV and PBEsol by 0.24 eV), and by 0.3 at most. In a change of those from one species or surface to another it missed by 0.23 eV, or 25% of the changes' mean size. That met our own marks. On the molecules by which we chose the PAW files, r²SCAN's shifts differed on average from those of all-electron PySCF, whose whole core relaxes, by 0.18 eV for Si (7%; 6 molecules; 0.11 eV in the final-state part alone). In tests on a few insulators and semiconductors, a line moved by 0.03 eV on average and 0.16 at most with the holes twice as far apart, at the same coverage (21 holes, in PBEsol); by 0.03 eV on average and 0.10 at most with a thicker slab (9 holes, in PBEsol); by 0.01 eV on average and 0.08 at most with a finer k-mesh (15 holes, in PBEsol); by 0.03 eV on average and 0.13 at most with a cutoff of 600 eV and exact projectors (9 holes, in r²SCAN). A line also depends on its structure: bonds 0.02 Å shorter moved one molecule's Hf 4f by 0.22 eV.", "substrate": {"about": "Its own lines are of a hole on one atom near the clean slab's middle, which is only 4 Å under its outermost atoms, moved by their initial-state shifts to the mean of that element's atoms there.", "binding_energy_eV": {"Si 2p3/2": {"r²SCAN": 103.99, "HSE06": 104.06, "PBEsol": 104.13}}, "electronic_permittivity_in_the_slab's_middle_in_r²SCAN": 10.5}, "lines": [{"line": "Si 2p3/2", "atom": "Si1", "which_is": "Si bonded to H and 3 Si", "atoms_like_it_with_itself": 9, "bond_lengths_ang": {"H": [1.5], "Si": [2.35, 2.35, 2.35]}, "height_over_the_clean_face's_outermost_heavy_atom_ang": 0.0, "binding_energy_eV": {"r²SCAN": 104.18, "HSE06": 104.24, "PBEsol": 104.27}, "shifts": [{"from": "the substrate's own line", "eV": {"r²SCAN": 0.19, "HSE06": 0.18, "PBEsol": 0.15}, "initial-state_part_in_r²SCAN_eV": -0.08, "final-state_part_in_r²SCAN_eV": 0.27}], "in_r²SCAN": {"bader_charge_without_and_with_the_hole_e": [0.69, -0.79], "correction_for_the_hole's_images_already_included_eV": 2.3}}, {"line": "Si 2p3/2", "atom": "Si2", "which_is": "Si bonded to 4 Si", "atoms_like_it_with_itself": 9, "bond_lengths_ang": {"Si": [2.35, 2.35, 2.35, 2.35]}, "height_over_the_clean_face's_outermost_heavy_atom_ang": -0.8, "binding_energy_eV": {"r²SCAN": 104.0, "HSE06": 104.06, "PBEsol": 104.14}, "shifts": [{"from": "the substrate's own line", "eV": {"r²SCAN": 0.0, "HSE06": 0.0, "PBEsol": 0.02}, "initial-state_part_in_r²SCAN_eV": -0.11, "final-state_part_in_r²SCAN_eV": 0.11}], "in_r²SCAN": {"bader_charge_without_and_with_the_hole_e": [-0.06, -1.57], "correction_for_the_hole's_images_already_included_eV": 2.25}}], "agreement_of_the_functionals": {"shifts_whose_sign_they_agree_on": 1, "shifts_whose_sign_they_disagree_on": 0, "other_shifts_within_0.1_eV_of_zero_in_one_or_more": 1, "their_mean_span": "0.03 eV, where the shifts are nearly zero"}, "structure": {"about": "In Å, with z along the outward normal. The atoms with lines are numbered, and the slab's nearest atoms follow.", "cell_ang": [[11.531, 0.0, 0.0], [-5.766, 9.986, 0.0], [0.0, 0.0, 21.0]], "atoms": ["Si1 0.00 0.00 0.00", "Si2 1.92 1.11 -0.77", "H 0.00 0.00 1.49", "Si 1.92 1.11 -3.12", "Si 0.00 -2.22 -0.76", "Si -1.92 1.11 -0.76", "Si 3.84 0.00 0.00", "Si 1.92 3.33 0.00", "H 1.92 3.32 1.49", "H 3.84 0.00 1.50"]}, "run_times": ["the ground state of a slab in VASP, in PBEsol and then r²SCAN, with its answer to a field (72 atoms): 406 s on 16 vCPUs (AMD EPYC).", "the ground state of a slab in VASP, in PBEsol and then r²SCAN and then HSE06 (72 atoms): 458 s on 16 vCPUs (AMD EPYC).", "a core hole of a slab in VASP, in PBEsol and then r²SCAN, 3 runs (72 atoms): 187 to 217 s each on 16 vCPUs (AMD EPYC).", "a core hole of a slab in VASP, in PBEsol and then r²SCAN and then HSE06, 3 runs (72 atoms): 297 to 491 s each on 16 vCPUs (AMD EPYC)."]}